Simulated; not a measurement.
{"property": "capture of carriers at a defect's level", "host": "diamond", "formula": "C", "space_group": "Fd-3m", "defect": "As on a site of C next to an interstitial H", "symbol": "As_C–H_i", "level": "(+1/0)", "method": "Every value is calculated by DFT, and not measured, in our plane-wave PAW DFT code. Each is under its method's name: the screened hybrid HSE06; DD-r²SCAN, which is r²SCAN with a share of 1/ε∞ = 0.173 of unscreened exact exchange; the middle-range hybrid HISS; or plain r²SCAN, whose gap is too narrow. The cell has 216 sites, on r²SCAN's lattice, with a shifted 2×2×2 k-mesh and smooth cutoffs centred on 480 eV (HSE06 and HISS) and 510 eV (DD-r²SCAN and r²SCAN). Each charge's start came from a search of many sites, shapes and spins in r²SCAN and HSE06, on an earlier build. HSE06 relaxed those starts. To find two states that a downhill path joins, one charge's structure is then given the other charge and relaxed. Each method relaxed both states at those spins, and followed each along the line through the minima, with closed shells kept unpolarised. Lower electronic states were searched for at both minima's structures, and not at the other points. The points take a looser SCF tolerance than the default, which moved a test's energy by under 0.2 meV. Where the carrier leaves its orbital on the defect, the difference of the two curves is extended as a straight line. Levels have Kumagai and Oba's correction (Phys. Rev. B 89, 195205), and count from that method's own band edges. Cross-sections follow Alkauskas, Yan and Van de Walle (Phys. Rev. B 90, 075202), on each method's anharmonic curves. All take HSE06's electron–phonon coupling with the bands within 26 meV of the edge, uncorrected for the cell's charge, and a point charge's Sommerfeld factor at HSE06's harmonic mean mass. That analysis is by our own code. There is no spin–orbit coupling, dispersion term, vibrational entropy or narrowing of the gap by vibrations.", "lab_check": {"result": "This kind missed most of the marks that were set before it was compared with measurements. Only its levels passed. The figures are HSE06's, mostly for Si, Ge and GaN, and no gate oxide or silicon nitride was checked.", "levels": "Passed in HSE06 and DD-r²SCAN, and missed in the other two. 55 of 57 were found, and missed by 0.13 eV on average (10% of the gap), and by up to 0.67. DD-r²SCAN's missed by 0.13, HISS's by 0.18 and r²SCAN's by 0.28. Differences within a host missed by 0.14 eV, which is 90% of their mean size, though those over 0.2 eV had the right sign in 93% of pairs. The only three in oxides (Ga₂O₃ and ZnO) were all about 0.4 eV too shallow (34 to 71% of their depth). HSE06's gaps of GaN and AlN are 8% too narrow, and the other hybrids' 5 to 16% too wide. Oxides' gaps may be further off.", "relaxation_energies": "Missed. 20 were too large by 0.17 eV on average (53% of the measured mean), as an offset and not a factor, and the other hybrids' were larger still. In GaN about 0.07 eV of that comes from how the measured ones are defined. Changes within a host were good to 28%, and those over 0.1 eV had the right sign in 96% of pairs. Ten phonon energies were 37% too low, largely as they leave out the ions beyond the cell.", "light": "Missed. All 16 energies were too low, by 0.45 eV on average (17%; DD-r²SCAN's missed by 12% and HISS's by 11%) and by up to 1.3 in ZnO, though changes over 0.2 eV within a host all had the right sign. Ten widths in GaN were within 11% on average, but their order was unreliable.", "cross_sections": "Missed badly. 30 of 44 got a value. The 16 that release under three times their relaxation energy were off by a median factor of 10, and by up to 10⁵. The other 14 were off by a median factor of about 6,000, and by up to 10¹⁰ or more, nearly all too low, as were all 7 at attractive centres.", "barriers": "Missed. The cross-sections' own had a value for only 11, which missed by 0.02 eV on average, or as much as their size. Of the 16 classical barriers on the curves, 8 were under 0.1 eV, and the rest were 0.12 to 2.3 eV. So a high barrier or a small cross-section here doesn't show that the real capture is slow."}, "known_error": "A random sample, of 69 levels of 25 defects, was repeated in HSE06 in a cell about twice as large, at one k-point. In gaps over 2 eV the levels moved by 0.3% of the gap on average, the relaxation energies by 1.5% of their mean and the barriers by 5% of theirs. In narrower gaps those were 1.3%, 7% and 27%, the last mostly in a few cases. Cross-sections typically moved under twofold, but at worst by over 10⁵ (in Ge). By the later, fuller set of those repeats, about one in nine distances between the minima, and one in seven Huang–Rhys factors, moved by 10% or more. Searching 26 crossings in all coordinates changed their barriers by about 20% of their mean, and lowered 5 by over 0.1 eV. In a small cell, VASP's HSE06 repeated 172 sums of the two relaxation energies to 0.3% of their mean in the wider gaps, and to 0.5% in the narrower. In one more it ended in another electronic state, and was 55% higher. A barrier that rests on an extended curve is rough. Searching 61 defects again, with three times the random moves, found a lower state at 7 of their 183 stable charges (4%).", "definitions": "Q is the mass-weighted distance along the straight line from the higher charge's minimum (x = 0) to the lower's (x = 1). A charge's relaxation energy is its energy at the other's structure above its own minimum. Its phonon energy is from the cell's curvature along Q about that minimum, and its Huang–Rhys factor counts the phonons in its relaxation. A barrier on the curves is the least classical energy at which the two states meet, with the carrier at its band's edge. Tunnelling or a crossing off the line can make a real activation energy far lower, and a repulsive centre's field adds to it. Marcus's is (released − λ)²/4λ, for the mean relaxation energy λ, where the two are within twofold. A capture is inverted if it releases more than the final charge's relaxation energy. Light's energies are vertical ones, between the level and that band's edge. They're given where they lie in the gap and both charges keep the carrier on the defect, and don't show that it glows. A width is at half height, for a Gaussian. It takes one vibration along the line for all those in the cell, and so is narrower than they would give wherever soft and stiff ones both take part. A cross-section is for direct capture by many phonons alone, into one final structure, and is the coefficient over √(3kT/m), with the density-of-states mass. It leaves out capture through excited or hydrogen-like states, other vibrations, Auger capture and light, so a real one can be far larger. The carrier is taken to be in its band, though many oxides trap holes by themselves. A host's atom between the sites, with an empty site beside it, has sometimes just swung aside by about 1 Å, with its bonds whole. A small v is a vacancy.", "notes_with_values_in_HSE06_unless_they_name_another_method": ["Some of these results are doubtful; see the notes after them."], "band_gap_eV": {"HSE06": 5.3, "DD-r²SCAN": 5.59, "HISS": 6.02, "r²SCAN": 4.36}, "level_above_valence_band_eV": {"HSE06": 2.03, "DD-r²SCAN": 2.16, "HISS": 2.42, "r²SCAN": 1.49}, "distance_between_the_minima_u½Å": {"HSE06": 0.98, "DD-r²SCAN": 1.0, "HISS": 1.03, "r²SCAN": 0.95}, "longest_move_of_an_atom_Å": {"HSE06": 0.1, "DD-r²SCAN": 0.1, "HISS": 0.11, "r²SCAN": 0.1}, "states": [{"charge": 1, "net_spin_μB": 1, "structure_in_HSE06": "One As lies on a 4-fold site of C, with 1 H at 1.62 Å and 4 C at 1.78 Å. One H lies between the sites, with 6 C at 1.59 to 1.77 Å and 1 As at 1.62 Å. Those two atoms are 1.62 Å apart.", "relaxation_energy_eV": {"HSE06": 0.41, "DD-r²SCAN": 0.44, "HISS": 0.48, "r²SCAN": 0.38}, "phonon_energy_meV": {"HSE06": 57, "DD-r²SCAN": 57, "HISS": 58, "r²SCAN": 56}, "Huang_Rhys_factor": {"HSE06": 7.3, "DD-r²SCAN": 7.6, "HISS": 8.3, "r²SCAN": 6.7}}, {"charge": 0, "net_spin_μB": 0, "structure_in_HSE06": "One As lies on a 4-fold site of C, with 1 H at 1.43 Å and 4 C at 1.79 to 1.84 Å. One H lies between the sites, with 1 As at 1.43 Å and 6 C at 1.62 to 1.81 Å. Those two atoms are 1.43 Å apart.", "relaxation_energy_eV": {"HSE06": 0.5, "DD-r²SCAN": 0.54, "HISS": 0.58, "r²SCAN": 0.47}, "phonon_energy_meV": {"HSE06": 75, "DD-r²SCAN": 76, "HISS": 77, "r²SCAN": 75}, "Huang_Rhys_factor": {"HSE06": 6.7, "DD-r²SCAN": 7.1, "HISS": 7.6, "r²SCAN": 6.3}}], "electron_capture": {"reaction": "As_C–H_i(+1) + e⁻ → As_C–H_i(0)", "centre": "attractive", "energy_released_eV": {"HSE06": 3.27, "DD-r²SCAN": 3.43, "HISS": 3.6, "r²SCAN": 2.87}, "barrier_on_the_curves_eV": {"HSE06": "over 2.5", "DD-r²SCAN": "over 2.5", "HISS": "over 2.5", "r²SCAN": "over 2.5"}, "Marcus's_barrier_eV": {"HSE06": "over 2.5", "DD-r²SCAN": "over 2.5", "HISS": "over 2.5", "r²SCAN": "over 2.5"}, "emitted_light_eV": {"HSE06": 2.77, "DD-r²SCAN": 2.89, "HISS": 3.02, "r²SCAN": 2.39}, "its_width_at_0_K_eV": {"HSE06": 0.41, "DD-r²SCAN": 0.43, "HISS": 0.45, "r²SCAN": 0.4}, "absorbed_light_that_frees_the_carrier_eV": {"HSE06": 3.69, "DD-r²SCAN": 3.86, "HISS": 4.08, "r²SCAN": 3.25}, "doubts_on_the_cross_section": "In HSE06 the capture releases over three times its relaxation energy, where one vibration gives far too little, and other routes usually take over. An attractive centre often captures much faster through its hydrogen-like states.", "direct_multiphonon_cross_section_at_300_K_cm²": {"HSE06": "under 1e-24", "DD-r²SCAN": "under 1e-24", "HISS": "under 1e-24", "r²SCAN": "under 1e-24"}, "in_HSE06": {"coupling_eV_per_u½Å": 0.057, "coupling_taken_at": "As_C–H_i(0)", "Sommerfeld_factor_at_300_K": 17.0}}, "hole_capture": {"reaction": "As_C–H_i(0) + h⁺ → As_C–H_i(+1)", "centre": "neutral", "energy_released_eV": {"HSE06": 2.03, "DD-r²SCAN": 2.16, "HISS": 2.42, "r²SCAN": 1.49}, "barrier_on_the_curves_eV": {"HSE06": "over 2.5", "DD-r²SCAN": "over 2.5", "HISS": "over 2.5", "r²SCAN": "over 2.5"}, "Marcus's_barrier_eV": {"HSE06": 1.34, "DD-r²SCAN": 1.43, "HISS": 1.67, "r²SCAN": 0.67}, "emitted_light_eV": {"HSE06": 1.61, "DD-r²SCAN": 1.72, "HISS": 1.94, "r²SCAN": 1.11}, "its_width_at_0_K_eV": {"HSE06": 0.36, "DD-r²SCAN": 0.37, "HISS": 0.39, "r²SCAN": 0.33}, "absorbed_light_that_frees_the_carrier_eV": {"HSE06": 2.53, "DD-r²SCAN": 2.7, "HISS": 3.0, "r²SCAN": 1.97}, "doubts_on_the_cross_section": "In HSE06 the capture releases over three times its relaxation energy, where one vibration gives far too little, and other routes usually take over.", "direct_multiphonon_cross_section_at_300_K_cm²": {"HSE06": "under 1e-24", "DD-r²SCAN": "under 1e-24", "HISS": "under 1e-24", "r²SCAN": 1.8e-22}, "in_HSE06": {"coupling_eV_per_u½Å": 0.066, "coupling_taken_at": "As_C–H_i(+1)", "Sommerfeld_factor_at_300_K": 1.0}}, "agreement_between_methods": {"the_level_lies": {"in the gap's lower half": "HSE06, DD-r²SCAN, HISS and r²SCAN"}, "the_lower_barrier_on_the_curves_is": {"neither, within 0.05 eV or both too high": "HSE06, DD-r²SCAN, HISS and r²SCAN"}, "the_electron's_capture_is": {"inverted": "HSE06, DD-r²SCAN, HISS and r²SCAN"}, "the_hole's_capture_is": {"inverted": "HSE06, DD-r²SCAN, HISS and r²SCAN"}, "range_of_λ_among_the_hybrids_as_percent_of_its_mean": 15}, "atoms_in_HSE06": {"orbital_that_takes_the_carrier": "By Löwdin's projections at x = 0.5 and one k-point, which can make like atoms differ, it has 38% on H1 (mostly s), 7% on C7 (mostly p), 6% on C10 (mostly p), 6% on C8 (mostly p) and 6% on C9 (mostly p), and 2% on the half of the atoms that is furthest from the defect.", "bonds_and_near_distances_that_change_most_Å_from_+1_to_0": ["As1–H1 1.623 → 1.429", "C7–As1 1.778 → 1.837", "C11–C9 1.511 → 1.494", "C12–C9 1.511 → 1.494", "C13–C8 1.511 → 1.494", "C14–C10 1.511 → 1.494"], "columns": "atom | place at x = 0, in Å from the defect's middle | move to x = 1, in Å | moments at x = 0 and 1, in μB", "nearest_atoms": ["H1 | 0.47 -0.47 0.47 | -0.05 0.05 -0.05 | 0.21 0.00", "As1 | -0.47 0.47 -0.47 | 0.06 -0.06 0.06 | 0.12 0.00", "C1 | 1.36 0.51 1.36 | -0.01 0.01 -0.01 | 0.05 0.00", "C2 | 1.36 -1.36 -0.51 | -0.01 0.01 -0.01 | 0.05 0.00", "C3 | -0.51 -1.36 1.36 | -0.01 0.01 -0.01 | 0.05 0.00", "C4 | 2.23 -0.41 0.41 | -0.01 0.01 -0.01 | 0.04 0.00", "C5 | 0.41 -2.23 0.41 | -0.01 0.01 -0.01 | 0.04 0.00", "C6 | 0.41 -0.41 2.23 | -0.01 0.01 -0.01 | 0.04 0.00", "C7 | -1.50 1.50 -1.50 | 0.02 -0.02 0.02 | 0.04 0.00", "C8 | 0.55 -0.55 -1.53 | 0.01 -0.01 -0.04 | 0.05 0.00", "C9 | -1.53 -0.55 0.55 | -0.04 -0.01 0.01 | 0.05 0.00", "C10 | 0.55 1.53 0.55 | 0.01 0.04 0.01 | 0.05 0.00", "C11 | -2.31 -1.35 -0.47 | -0.01 0.00 0.00 | 0.01 0.00", "C12 | -2.31 0.47 1.35 | -0.01 0.00 0.00 | 0.01 0.00", "C13 | -0.47 -1.35 -2.31 | 0.00 0.00 -0.01 | 0.01 0.00", "C14 | -0.47 2.31 1.35 | 0.00 0.01 0.00 | 0.01 0.00"]}, "curves_in_HSE06": {"columns": "x | Q in u½Å | the cell's energy in eV above its own minimum, of As_C–H_i(+1) | of As_C–H_i(0). Brackets mark a point that the curve leaves out, as one charge's electrons are changing their state there or before it, and a dash one that wasn't obtained.", "points": ["-2.83 | -2.77 | 2.608 | 4.697", "-2.06 | -2.02 | 1.397 | 3.246", "-1.32 | -1.29 | 0.585 | 2.074", "-0.60 | -0.59 | 0.128 | 1.134", "0.00 | 0.00 | 0.000 | 0.502", "0.25 | 0.25 | 0.024 | 0.299", "0.50 | 0.49 | 0.097 | 0.141", "0.75 | 0.74 | 0.226 | 0.038", "1.00 | 0.98 | 0.415 | 0.000", "1.49 | 1.46 | 0.994 | 0.176", "1.89 | 1.85 | 1.717 | 0.641", "2.26 | 2.21 | 2.690 | 1.443", "2.61 | 2.56 | 3.993 | 2.649"]}, "host_crystal": {"primitive_cell_Å": ["0.0000 1.7799 -1.7799", "-1.7799 -1.7799 0.0000", "0.0000 1.7799 1.7799"], "supercell_matrix": [[-3, 0, 3], [-3, 0, -3], [-3, -6, -3]], "nearest_image_Å": 10.7, "means_over_directions_in_r²SCAN": {"optical_permittivity": 5.78, "static_permittivity": 5.78}, "masses_of_one_band_and_valley_in_HSE06": {"electron": {"density_of_states": 0.48, "harmonic_mean": 0.37}, "hole": {"density_of_states": 0.61, "harmonic_mean": 0.33}}}, "notes_on_the_results": {"notes_with_values_in_HSE06_unless_they_name_another_method": ["This As_C–H_i(+1) lies 0.47 eV above the lowest that was found at that charge, and so is metastable. The level between the two charges' lowest states is at 2.49 eV from the valence band's edge.", "In the search for starts this pair at +1 lay above its separated parts at every Fermi level, so there it isn't bound, and would last only while they can't move.", "In r²SCAN the bound on the hole's barrier holds only on this straight line. Two parabolas with the mean relaxation energy would cross at under half that height, so a bent path may be far lower."]}, "run_times": ["HSE06 relaxation and search for lower electronic states in our DFT code, 4 runs (217 atoms): 28 to 35 s each on one H100.", "HSE06 in our DFT code: both charges' relaxations, the points of both curves, and the searches for lower electronic states (217 atoms): 233 s on one H100.", "HSE06 relaxation of the perfect supercell, and band edges in the primitive cell, in our DFT code (216 atoms): 11 s on one H200.", "HSE06 electron–phonon couplings with the band edges in our DFT code (217 atoms): 166 s on one H100.", "DD-r²SCAN in our DFT code: both charges' relaxations, the points of both curves, and the searches for lower electronic states (217 atoms): 320 s on one H100.", "DD-r²SCAN relaxation of the perfect supercell, and band edges in the primitive cell, in our DFT code (216 atoms): 16 s on one H200.", "HISS in our DFT code: both charges' relaxations, the points of both curves, and the searches for lower electronic states (217 atoms): 272 s on one H100.", "HISS relaxation of the perfect supercell, and band edges in the primitive cell, in our DFT code (216 atoms): 32 s on one H200.", "r²SCAN in our DFT code: both charges' relaxations, the points of both curves, and the searches for lower electronic states (217 atoms): 1,253 s on 32 vCPUs (AMD EPYC 9755).", "r²SCAN relaxation of the perfect supercell, and band edges in the primitive cell, in our DFT code (216 atoms): 22 s on 32 vCPUs (AMD EPYC)."]}